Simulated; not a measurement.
{"formula": "Na2SrThTe4", "space_group": "P2/m", "property": "effective masses", "method": {"name": "r²SCAN+rVV10 without spin–orbit coupling or phonons, as the bare bands' conductivity masses, averaged over each edge's carriers at 300 K", "program": "The DFT code and BoltzTraP2 26.3.1", "known_error": "We have no test on the bands of thorium, whose masses depend strongly on the functional."}, "notes": ["A carrier's mass is the harmonic mean over directions.", "The distance to the next band is the least at one k-point, among the states within 0.1 eV of the edge.", "In reality an actinide's 5f bands are much changed by spin–orbit coupling and by correlation, which are left out, so the figures for any edge that is made of them are only a rough guide.", "Coordinates of k are in the reciprocal axes of the conventional cell.", "The remaining notes are on the crystal's structure and ground state.", "The gap in r²SCAN+rVV10 is typically 20 to 30% too narrow, by our tests.", "With spin–orbit coupling a gap in r²SCAN+rVV10 is usually too narrow, so it needn't be nearer the real one than the gap without."], "structure": {"cell": {"a": 7.841, "b": 4.602, "c": 7.985, "beta": 109.32}, "sites": [["Na", "1a", 0, 0, 0], ["Na", "1f", 0, 0.5, 0.5], ["Sr", "1e", 0.5, 0.5, 0], ["Th", "1g", 0.5, 0, 0.5], ["Te", "2m", 0.2543, 0, 0.7361], ["Te", "2n", 0.2569, 0.5, 0.2652]], "relaxed_in": "r²SCAN+rVV10", "starting_structure": "a calculated one from the Alexandria database"}, "values": {"electron_mass_mₑ": 0.71, "electron_masses_by_direction_mₑ": {"along b": 0.45, "along [101]": 0.57, "along [10−1]": 4.0}, "electron_density_of_states_mass_mₑ": 0.91, "effective_density_of_conduction_states_at_300_K_per_cm3": 2.2e+19, "conduction_bottom_at": "Γ", "distance_to_the_next_conduction_band_eV": 0.84, "hole_mass_mₑ": 1.2, "hole_masses_by_direction_mₑ": {"at 18° from the normal to the bc plane": 0.77, "along b": 1.4, "at 18° from c": 2.1}, "hole_density_of_states_mass_mₑ": 3.5, "effective_density_of_valence_states_at_300_K_per_cm3": 1.6e+20, "valence_top_at": "near k = (0.08, 0.07, −0.17)", "distance_to_the_next_valence_band_eV": 0.0}, "ground_state": {"method": "r²SCAN+rVV10", "program": "dft", "energy_above_hull_meV_per_atom": 21, "magnetic_order": "none"}, "notes_on_the_results": {"notes": ["The valence band comes within 0.02 eV of its top at Γ too."]}, "run_times": {"this_property": ["r²SCAN+rVV10 single point with band energies, 5 runs (8 atoms, 32 k-points): from 8 s (bands at 64 k-points) to 16 s (bands at 320 k-points) on 16 vCPUs (Intel Xeon), summing to 59 s.", "r²SCAN+rVV10 single point with band energies, 2 runs (8 atoms, 32 k-points): 6 s (bands at 1 k-point) and 8 s (bands at 48 k-points) on 4 vCPUs (AMD EPYC).", "BoltzTraP2, band interpolation and Boltzmann transport (8 atoms, 6 bands, 626 irreducible k-points): 31 s on 4 vCPUs (Intel Xeon).", "Together these used 19 vCPU-minutes."]}}